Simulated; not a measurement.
{"formula": "SrGeP2", "space_group": "I-42d", "property": "Bader charges", "method": {"name": "r²SCAN, with Bader's analysis of the density", "program": "our DFT code", "known_error": "In our tests on over 100 crystals, our DFT code's and VASP's mean charges of an element differed by 0.01 e in the median, and by about 0.3 e at most, in perchlorates, where our DFT code's match a calculation with all the electrons."}, "notes": ["A Bader charge is not an oxidation state: in a salt it's usually smaller, and in an alloy it also counts how the atoms share the space.", "Our own script averages the atoms' charges, and gives any maximum of the density on a bond between two like atoms of a non-metal or metalloid to those atoms."], "values": {"mean_charges_e": {"Sr": 1.48, "Ge": 0.72, "P": -1.1}, "mean_basin_volumes_Å3": {"Sr": 20.2, "Ge": 16.5, "P": 30.3}}, "structure": {"cell": {"a": 6.961, "c": 8.03}, "sites": [["Sr", "4a", 0, 0, 0], ["Ge", "4b", 0, 0, 0.5], ["P", "8d", 0.3332, 0.25, 0.125]], "relaxed_in": "r²SCAN", "starting_structure": "a calculated one from the Alexandria database"}, "ground_state": {"method": "r²SCAN", "program": "our DFT code", "energy_above_hull_meV_per_atom": 63, "magnetic_order": "none"}, "notes_on_the_results": {"notes": ["The remaining notes are on the crystal's structure and ground state.", "At its size, the gap in r²SCAN is typically 20 to 40% too narrow, by our tests, and can be under half the real one."]}, "run_times": {"this_property": ["Our DFT code, r²SCAN single point with Bader charges (8 atoms, 192 k-points): 13 s on 4 vCPUs (AMD EPYC)."]}}